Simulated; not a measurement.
{"formula": "NiRhS4", "space_group": "P2_1/c", "property": "electric field gradients and quadrupole couplings", "method": {"name": "r²SCAN", "program": "our DFT code", "known_error": "In our tests on 74 crystals, none a known magnet or with a U, 83 quadrupole couplings lay typically 10% from the measured ones, but small ones can be far off, and in four salts with nearly degenerate d orbitals Fe's Mössbauer splittings were mostly 1.6 to 3 times too large."}, "notes": ["The gradients are for atoms at rest. Vzz is the tensor's principal value of largest size. A coupling is the size of eQVzz/h, for the isotope's tabulated quadrupole moment Q (Stone, IAEA, INDC(NDS)-0833, 2021). A site's number counts its element's sites in the structure's order.", "The gradient at Ni is less sure than the known error says. In our repeats of gradients over 0.3 × 10²¹ V/m² that passed our other checks, our DFT code's and VASP's sizes differed by over a quarter at 17 of 48 sites of Ni and 12 of 44 of Ir, against 4% of all others.", "The gradients are those of the magnetic state, whose order, uneven filling of the orbitals or slight distortion can give a site a gradient or an asymmetry that the structure's symmetry forbids. Where it makes a site's atoms differ, the largest is given. An NQR line leaves out the hyperfine field of that order, which would split it.", "The remaining notes are on the crystal's structure and ground state.", "Without a U, r²SCAN can turn an insulating sulfide or selenide with moments into a metal, as r²SCAN did GaV₄S₈ in our tests, though most such metals had no gap in HSE06 either.", "r²SCAN can give a metal moments that are too large, or that the real one lacks, and can choose the wrong order."], "caution": "Some of these results are doubtful; see the notes after them.", "values": {"sites": {"Ni": {"Vzz_1e21_V_per_m2": -5.03, "asymmetry": 0.38, "isotope": "61Ni", "quadrupole_coupling_size_MHz": 19.7, "highest_NQR_line_MHz": 10.1}, "Rh": {"Vzz_1e21_V_per_m2": -3.01, "asymmetry": 0.58}, "S1": {"Vzz_1e21_V_per_m2": 18.4, "asymmetry": 0.3, "Vzz_axis": "towards a neighbouring S", "isotope": "33S", "quadrupole_coupling_size_MHz": 30.8, "highest_NQR_line_MHz": 15.6}, "S2": {"Vzz_1e21_V_per_m2": 16.3, "asymmetry": 0.3, "Vzz_axis": "towards a neighbouring S", "isotope": "33S", "quadrupole_coupling_size_MHz": 27.3, "highest_NQR_line_MHz": 13.9}}}, "structure": {"cell": {"a": 5.731, "b": 5.677, "c": 5.699, "beta": 90.81}, "sites": [["Ni", "2a", 0, 0, 0], ["Rh", "2d", 0.5, 0, 0.5], ["S", "4e", 0.1047, 0.1063, 0.3948], ["S", "4e", 0.3936, 0.6075, 0.3911]], "relaxed_in": "r²SCAN", "starting_structure": "a calculated one from the Alexandria database"}, "ground_state": {"method": "r²SCAN", "program": "our DFT code", "energy_above_hull_meV_per_atom": 48, "magnetic_order": "antiferromagnetic"}, "notes_on_the_results": {"notes": ["By Löwdin's projections, S1's p orbital along the axis of Vzz holds 1.11 electrons, and the two across it 1.64 each on average; S2's p orbital along the axis of Vzz holds 1.12 electrons, and the two across it 1.58 each on average. These counts move charge from anions to cations, so they compare only between sites with like neighbours, and to about 0.03 electron. In our tests such counts followed large changes of a gradient, but not always those of about 10%.", "At Ni and Rh, a coarser mesh of k-points may change the gradient by up to a quarter, or by 0.04 × 10²¹ V/m² where it is small."]}, "run_times": {"this_property": ["Our DFT code, r²SCAN single point with electric field gradients, 2 runs (12 atoms, spin-polarised): 89 s (432 k-points) and 3.3 min (1,008 k-points) on 16 vCPUs (AMD EPYC).", "Our DFT code, r²SCAN single point (12 atoms, 432 k-points, spin-polarised): 1.7 min on 16 vCPUs (AMD EPYC).", "Together these used 1.7 vCPU-hours."]}}